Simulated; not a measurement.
{"formula": "V5S6", "space_group": "P-31c", "property": "relaxed structure and formation energy", "method": {"name": "r²SCAN", "program": "dft", "known_error": "On magnetic metals in our tests, it missed measured formation enthalpies by 0.08 eV per atom and volumes by 2% on average. Its competing phases and elements may have used any of our builds. Put on one zero, their energies agreed within 0.13 meV per atom in nine of ten, but about one magnetic run in fifty ended in another state."}, "notes": ["The hull is built from a list of measured and predicted phases of these elements, in the same method. Most of those were relaxed by a learned potential and then loosely by DFT, which in a few left the potential's cell as it was.", "In our tests the cohesive energies of 22 transition metals missed by 0.4 eV per atom on average, and a compound carries its elements' errors in proportion.", "The states at the Fermi level are averaged over about 0.1 eV.", "A label such as V1 counts that element's sites, in the structure's order.", "The formation energy is relative to bcc V and orthorhombic S₈.", "Our list of phases has no other structure of this formula, so none was compared.", "A non-collinear magnetic order, of which none was calculated, may be lower.", "Without a U, r²SCAN can turn an insulating sulfide or selenide with moments into a metal, as r²SCAN did GaV₄S₈ in our tests, though most such metals had no gap in HSE06 either.", "r²SCAN can give a metal moments that are too large, or that the real one lacks, and can choose the wrong order.", "r²SCAN's large moments on V made several metals' volumes over 5% too large in our tests."], "caution": "Some of these results are doubtful; see the notes after them.", "values": {"formation_energy_eV_per_atom": -1.312, "energy_above_hull_meV_per_atom": 0, "cohesive_energy_eV_per_atom": 5.05, "band_gap_eV": 0.0, "states_at_fermi_level_per_eV_per_atom": 0.2, "unenhanced_sommerfeld_coefficient_mJ_per_K2_per_mol_of_atoms": 0.48, "density_g_per_cm3": 4.13, "volume_Å3_per_atom": 16.34, "magnetic_order": "ferrimagnetic", "kind_of_order_is_decided_in_this_method": false, "net_moment_μB_per_formula_unit": 2.0, "dimensions_of_bonding": 3, "is_polar": false, "nearest_neighbours_Å": {"V–S": 2.43}, "neighbours": {"V1": "6 S at 2.48 Å and 2 V at 2.88 Å [VS₆ octahedron]", "V2": "6 S at 2.46 Å and 2 V at 2.88 Å [VS₆ octahedron]", "V3": "6 S at 2.46 Å and 2 V at 2.95 Å [VS₆ octahedron]", "V4": "6 S (3 at 2.43 and 3 at 2.48 Å) and 1 V at 2.95 Å [VS₆ octahedron]", "S": "5 V (1 at 2.43, 2 at 2.46 and 2 at 2.48 Å)"}, "lowest_mixture_of_other_formulas": [{"formula": "V3S4", "space_group": "C2/m", "share_of_atoms": 0.636, "formation_energy_eV_per_atom": -1.304, "structure_is_from": "the Materials Project"}, {"formula": "VS", "space_group": "P6_3/mmc", "share_of_atoms": 0.364, "formation_energy_eV_per_atom": -1.319, "structure_is_from": "the Materials Project"}], "energy_above_that_mixture_meV_per_atom": -3}, "structure": {"cell": {"a": 5.998, "c": 11.537}, "sites": [["V", "2a", 0, 0, 0.25], ["V", "2b", 0, 0, 0], ["V", "2c", "1/3", "2/3", 0.25], ["V", "4f", "1/3", "2/3", 0.5058], ["S", "12i", 0.0041, 0.336, 0.124]], "relaxed_in": "r²SCAN", "before_relaxation": {"source": "a guess, made by putting other elements into another crystal's structure, and relaxing or resizing it with learned potentials", "space_group": "P-31c", "cell": {"a": 6.01, "c": 11.861}, "sites": [["V", "2a", 0, 0, 0.25], ["V", "2b", 0, 0, 0], ["V", "2c", "1/3", "2/3", 0.25], ["V", "4f", "1/3", "2/3", 0.516], ["S", "12i", 0.0053, 0.3361, 0.125]]}}, "notes_on_the_results": {"notes": ["DFT reaches this structure both by itself and after a learned potential has taken the relaxation's first steps. No distortion of lower symmetry was looked for, except any that an order of spins or orbitals brings, so the crystal may be unstable against one.", "Through their 6 S, V1 and V3 each share faces with 2 V, edges with 3 V, and corners with 12 V (V–S–V 131 to 133°). Through its 6 S, V2 shares faces with 2 V, edges with 6 V, and corners with 6 V (V–S–V 133°). Through its 6 S, V4 shares a face with 1 V, edges with 6 V, and corners with 9 V (V–S–V 131 to 133°).", "The magnetic order is undecided, since the lowest states are too close to rank with confidence.", "In its magnetic order, a distortion shifts atoms by up to 0.01 Å, which is averaged out in the structure that is given."]}, "run_times": {"relaxation_and_ground_state": ["The learned potential PET-OMat, first guess at the structure, which DFT may not use (22 atoms): 9 s on 4 vCPUs (AMD EPYC).", "r²SCAN single point, 3 runs (22 atoms): from 18 s (32 k-points, spin-polarised) to 18 s (150 k-points, light settings) on 4 vCPUs (AMD EPYC), summing to 54 s.", "r²SCAN single point, 100 runs (spin-polarised): from 7 s to 86 s (both of those: 22 atoms, 150 k-points, light settings) on 16 vCPUs, summing to 34 min.", "r²SCAN relaxation, 10 runs (spin-polarised): from 11 s (22 atoms, 48 k-points, 4 steps) to 83 s (44 atoms, 54 k-points, 6 steps) on 16 vCPUs, summing to 7.7 min.", "r²SCAN single point with band energies, 3 runs (22 atoms, 294 k-points, spin-polarised): from 39 s (bands at 19 k-points) to 66 s (bands at 72 k-points) on 16 vCPUs (AMD EPYC), summing to 2.5 min.", "Together these used 12 vCPU-hours."]}}